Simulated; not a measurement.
{"formula": "Rb3CuF6", "space_group": "I4/m", "property": "magnetic ground state among collinear orders", "method": {"name": "r²SCAN", "program": "dft", "known_error": "On insulators without a U in our tests, it told rightly whether a magnet has a net moment or is an antiferromagnet in 124 of 135, missed measured ordered moments by 0.4 μB on average, and gave an order to 9 of 22 that really have none. Its competing phases and elements may have used any of our builds. Put on one zero, their energies agreed within 0.13 meV per atom in nine of ten, but about one magnetic run in fifty ended in another state."}, "notes": ["The moments are spins alone, and a site's is that within a sphere whose radius is about 0.4 of its atom's shortest bond.", "A label such as F1 counts that element's sites, in the structure's order."], "caution": "Some of these results are doubtful; see the notes after them.", "structure": {"cell": {"a": 6.26, "c": 9.111}, "sites": [["Rb", "2a", 0, 0, 0], ["Rb", "4d", 0, 0.5, 0.25], ["Cu", "2b", 0, 0, 0.5], ["F", "4e", 0, 0, 0.2912], ["F", "8h", 0.236, 0.3524, 0]], "relaxed_in": "r²SCAN", "starting_structure": "a calculated one from the Alexandria database"}, "values": {"magnetic_order": "antiferromagnetic", "kind_of_order_is_decided_in_this_method": true, "net_moment_μB_per_formula_unit": 0.0, "site_moments_μB": {"Cu": [1.22, -1.22], "F1": [0.13, -0.13], "F2": [0.13, -0.13]}, "list_of_orders": [{"order": "the ground state's order (spins opposed in half of the Cu–Cu pairs at 6.26 Å and half at 6.35 Å)", "energy_meV_per_magnetic_atom": -1.3}, {"order": "parallel spins", "energy_meV_per_magnetic_atom": 0}, {"order": "spins opposed in none of the Cu–Cu pairs at 6.26 Å and all at 6.35 Å", "energy_meV_per_magnetic_atom": 0.0}, {"order": "spins opposed in all of the Cu–Cu pairs at 6.26 Å and half at 6.35 Å", "energy_meV_per_magnetic_atom": 0.1}]}, "ground_state": {"method": "r²SCAN", "program": "dft", "energy_above_hull_meV_per_atom": 0}, "notes_on_the_results": {"notes": ["By their coarse meshes of k-points, the list's energies can be several meV off.", "Spins are opposed in half of the Cu–Cu pairs at 6.26 Å and in half at 6.35 Å. The spins form alternating (101) layers, 5.2 Å apart. With its spins parallel, the net moment is 2.00 μB per formula unit, which counts the spin outside the spheres too.", "This is the lowest state found from five collinear starts. The list's distances and energies, per Cu, are from rougher runs with fewer k-points, on the structure relaxed from parallel spins. With the full k-points, and relaxed only where that promised a gain, this state lies 1.3 meV per Cu below parallel spins. Relaxing this order promised next to no gain, so its structure is the one to which the parallel start relaxed. The list leaves out the state without moments, which lies at +1225.", "Without a U, the gap in r²SCAN of a compound with moments on an open d shell can be several times too narrow."]}}